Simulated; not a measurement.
{"formula": "Ti2Nb3Mo2", "space_group": "C2/m", "property": "orbital make-up of the electronic states", "method": {"name": "r²SCAN, with Löwdin's projections of the states", "program": "our DFT code", "known_error": "In our tests on 61 crystals, our DFT code and VASP agreed within 0.05 eV on a centre and 1 point on a share nine times in ten, but another choice of orbitals often changes a share by 10 to 60% of itself, and typically moves a centre by 0.1 eV, or by 0.3 for an early metal's d and 0.7 for a metal's p."}, "notes": ["Our DFT code projects the states on free atoms' orbitals, made orthogonal by Löwdin's method, and our own script averages over energy, so counts and shares are approximate.", "A shell's centre is the mean energy of the middle 80% of its filled states, over all its element's atoms, and its marks are the means around their 10% and 90% points. Its count includes its share of the bonds, so a formally empty shell has one too.", "Energies are from the Fermi level, and states are counted down to −17 eV. A shell may have gaps between its marks, so its centre is a mean and needn't be a level. Weight in a distant band can pull a mark far out, and the centre too.", "Densities of states are of both spins, and are converged to about 5%, except beside narrow peaks and in dips. Those at the Fermi level are averaged over about 0.1 eV, so beside a steep edge they take in its tail.", "The rest of the states lies in shells that aren't named, such as most elements' outer s, or in no orbital, as between the atoms. Most metals' empty p shells aren't projected on, so their neighbours' counts and shares take in part of that weight."], "structure": {"cell": {"a": 10.118, "b": 3.237, "c": 7.352, "beta": 100.44}, "sites": [["Ti", "4i", 0.4194, 0, 0.2908], ["Nb", "2a", 0, 0, 0], ["Nb", "4i", 0.1472, 0, 0.4146], ["Mo", "4i", 0.286, 0, 0.8663]], "relaxed_in": "r²SCAN", "starting_structure": "a calculated one from the Alexandria database"}, "values": {"filled_shells": {"Ti 3d": {"electrons_per_atom": 2.8, "centre_eV": -1.38, "lower_mark_eV": -3.1, "upper_mark_eV": -0.2}, "Nb 4d": {"electrons_per_atom": 4.3, "centre_eV": -1.82, "lower_mark_eV": -3.5, "upper_mark_eV": -0.4}, "Mo 4d": {"electrons_per_atom": 5.3, "centre_eV": -2.05, "lower_mark_eV": -3.6, "upper_mark_eV": -0.6}}, "states_at_the_fermi_level_per_eV_per_atom": 1.13, "mean_states_per_eV_per_atom_in_ranges_from_the_fermi_level": {"−1.5 to 0 eV": 1.29, "−0.3 to 0 eV": 1.15, "0 to 0.3 eV": 1.1, "0 to 1.5 eV": 0.72}, "shares_at_the_fermi_level_percent": {"Nb 4d": 38, "Ti 3d": 32, "Mo 4d": 15, "the rest": 15}, "states_at_the_fermi_level_per_eV_per_atom_of_its_element": {"Ti 3d": 1.26, "Nb 4d": 1.01, "Mo 4d": 0.61}}, "ground_state": {"method": "r²SCAN", "program": "our DFT code", "energy_above_hull_meV_per_atom": 46, "magnetic_order": "none"}, "notes_on_the_results": {"notes": ["Within 1.5 eV of the Fermi level the density of states, per eV and atom and averaged over about 0.1 eV, is highest (1.42) at −0.45 eV. Within 1.5 eV of the Fermi level it is lowest (0.50) at +1.10 eV."]}, "run_times": {"this_property": ["Our DFT code, r²SCAN single point with density of states (7 atoms, 720 k-points, 3,969-point k-mesh for the density of states): 49 s on 16 vCPUs (AMD EPYC)."]}}